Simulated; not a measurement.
{"formula": "LiCaYBr6", "space_group": "P-31c", "property": "point defect", "of": {"defect": "Ca vacancy"}, "method": {"name": "r²SCAN+rVV10 supercell at one k-point, searched from several starting structures in PBEsol, corrected for its size, and set against HSE06's band edges", "program": "VASP 6.6.1, with our DFT code for the band edges and the permittivity, and pydefect 0.10.1 for the correction"}, "notes": ["Charges from +4 to −2 were calculated, in a supercell of 54 atoms whose images lie 12.0 Å apart. There, at one mean-value k-point, away from Γ, VASP relaxed 43 defect structures with PBEsol, and then, with r²SCAN+rVV10, the best at each charge that the defect held. A relaxation stops, often at its first step in the second functional, once it is predicted to gain under 4 meV more in the first or 8 meV in the second, and that gain is counted. One that runs out of steps may have up to 50 meV left. The size correction (after Kumagai and Oba) uses a static permittivity of 8.3 to 8.7 by axis.", "The remaining notes are on the crystal's structure and ground state.", "The gap of a halide in r²SCAN+rVV10 is typically 25 to 35% too narrow, by our tests."], "caution": "Some of these results are doubtful; see the notes after them.", "values": {"stable_charges": null, "transition_levels": null, "formation_energy_with_fermi_level_at_valence_band_top_eV": null, "formation_energy_with_fermi_level_in_mid_gap_eV": null}, "structure": {"cell": {"a": 6.932, "c": 12.756}, "sites": [["Li", "2c", "1/3", "2/3", 0.25], ["Ca", "2b", 0, 0, 0], ["Y", "2d", "2/3", "1/3", 0.25], ["Br", "12i", 0.0074, 0.3499, 0.127]], "relaxed_in": "r²SCAN+rVV10", "starting_structure": "a calculated one from the Alexandria database"}, "ground_state": {"method": "r²SCAN+rVV10", "program": "our DFT code", "energy_above_hull_meV_per_atom": 9, "magnetic_order": "none"}, "notes_on_the_results": {"notes": ["The band edges are HSE06's, by our DFT code, 5.2 eV apart. Aligned by the mean electrostatic potential, HSE06's valence-band top lies 0.45 eV below r²SCAN+rVV10's, and its conduction-band bottom 0.31 eV above r²SCAN+rVV10's, whose gap is 4.46 eV with the supercell's settings. Unless it is said below, a deep level stays put while those edges move, so its depth changes by that edge's shift.", "The defect's levels aren't settled, since at a charge of +4 the whole cell rearranged. Started from the same rearrangement, the perfect supercell gains nothing that matters in PBEsol, so the rearrangement is the defect's own, and reaches too far for this cell.", "The study goes on without counting those runs of the defect, so none of the numbers below is settled. That leaves no calculated state at a charge of +4, though one there may be stable. It may lie far lower, so any formation energy below may be far too high, and any charge beyond those that were calculated is a guess. As the Fermi level rises through the gap, the defect's charge goes from +2 to 0, then −1, then −2. (+2/0) lies 0.28 eV above the valence-band top and 4.94 eV below the conduction-band bottom. It takes more than one electron at once, but there the charge +1 lies 0.03 eV higher, so near that a negative U isn't shown. (0/−1) isn't settled: it comes out 0.76 eV above the valence-band top and 4.46 eV below the conduction-band bottom, but would move towards the trapped hole's level by as much as that one is too deep. The crossing (0/−2) doesn't depend on that, and lies 1.17 eV above the valence-band top. (−1/−2) lies 1.58 eV above the valence-band top and 3.64 eV below the conduction-band bottom: its hole traps itself on a single Br (one with 1 Li and 1 Y neighbours). That comes from the closed shell's own orbital, counted from the band edge, which avoids the self-interaction that spreads such a carrier. This level moves with that edge, so HSE06's shift is no part of its depth.", "At a charge of −2, its 6 nearest Br (at first 2.90 Å away) move by under 0.05 Å on average. At a charge of 0, one Br atom nearby moves 3.4 Å, into the empty site, and then has 2 Br at 2.55 Å. At a charge of +2, one Br atom nearby moves 2.7 Å, into the empty site, and then has 4 Br at 2.58 to 2.67 Å. At a charge of −1 the defect has the trapped hole. 66% of its orbital is on one Br, with 26% on another Br nearby. The first Br's bond to Li, of 2.59 Å, lengthens by 0.55 Å, and its bond to Y, of 2.69 Å, lengthens by 0.27 Å. The Br moves 0.48 Å relative to those neighbours.", "Formation energy, not settled: 0.85 eV with the Fermi level in mid-gap (3.17 eV at the valence-band top and −4.37 eV at the conduction-band bottom), under the conditions of growth that favour the defect most, with a chemical potential, counted from the element at 0 K, of −4.74 eV for Ca, in equilibrium with Br₂ gas at 1000 K and 1 bar and solid CaBr₂ from Alexandria. Under the conditions that favour it least, it costs 3.18 eV more. Where the energy is below zero, the defect would form until it had moved the Fermi level. These energies put the crystal 9 meV per atom above its competing phases of other formulas, which is within the functional's error, so it is taken as level with them, which narrows the chemical potentials' range or fixes them.", "At a charge of −1 the defect can capture an electron from the conduction-band bottom, which frees 3.64 eV. Its luminescence isn't settled, since its levels aren't, so these numbers are only for information. The atoms then move, by 7.5 amu^½ Å in mass-weighted distance, and give 1.16 eV to phonons, so the emission peaks at 2.48 eV. Of that relaxation, 0.27 eV is the correction for the cell's size, mostly for the ions' polarisation beyond it. The motion and its forces are only those within the cell. By the forces that set off that motion, the phonons' mean energy is 20 meV, and so the Huang–Rhys factor is 57. That makes the band 0.36 eV wide at half its height in the cold, and 0.59 eV at 300 K. The two states' parabolas cross 1.3 eV up, which is the classical barrier to capture without light. Any error in HSE06's gap passes into these energies.", "At a charge of +4 at least one starting structure didn't settle, or rearranged the whole cell, and is left out. At a charge of 0 or above, the vacancy's holes can bond the anions around it in many ways. So further starting structures brought those anions together, or moved one towards the empty site. The most promising new structures, if any, were also relaxed in r²SCAN+rVV10, and count where it finds them clearly lower. A still lower one isn't ruled out. That near the valence-band top, and at so high a charge, (+2/0) may not lie in the gap at all, given the error of the correction for the cell's size.", "These further numbers aren't settled. A state at a charge of +4 isn't counted, since the whole cell rearranged. If it is counted, then by r²SCAN+rVV10's own states, at +4, +3, +2, +1, 0, −1 and −2, without the trapped one, the uncounted state at a charge of +4 misses being stable by 0.27 eV.", "At a charge of +2 it has in effect become Br on Ca's site beside a vacancy of Br. No barrier to that change was calculated, so a plain vacancy may persist, with other levels. Only the nearest neighbours are listed, so longer bonds may be left out."], "on_the_method": {"known_error": "This sort of defect wasn't checked systematically, but donors' levels deeper than 0.1 eV were 0.4 eV from measured ones on average, and anion vacancies' 0.6 eV; formation energies were 0.5 eV off for Schottky and Frenkel pairs, nearly all in halides, and a like calculation of neutral oxygen vacancies was 0.8 eV off."}}, "run_times": {"this_property": ["Our DFT code, r²SCAN single point, 2 runs (18 atoms): 13 s (32 k-points) and 17 s (75 k-points) on 4 vCPUs (Intel Xeon).", "Our DFT code, r²SCAN single point with band energies (18 atoms, 32 k-points, bands at 25 k-points): 7 s on 16 vCPUs (Intel Xeon).", "Our DFT code, r²SCAN single point with band energies, 2 runs (18 atoms): 18 s (48 k-points, bands at 4 k-points) and 19 s (32 k-points, bands at 9 k-points) on 4 vCPUs (Intel Xeon).", "Our DFT code, HSE06 single point (18 atoms, 12 k-points): 29 s on 16 vCPUs (Intel Xeon).", "Our DFT code, r²SCAN DFPT Γ-point phonons, permittivity and Born charges with their ground state (18 atoms, 32 k-points, further k-points of its own for the field's response): 39 s on 16 vCPUs (Intel Xeon).", "pydefect, finite-size charge corrections, 50 runs: 2 to 4 s each on 4 vCPUs, summing to 2.0 min.", "Its runs, timed or not, include those on the perfect crystal, and any on an element, but not those behind its hull of competing phases."]}}